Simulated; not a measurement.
{"formula": "Ti2PdPtIn2", "space_group": "P-6m2", "property": "magnetic moments under pressure", "method": {"name": "r²SCAN, from cells of slightly less and more volume with the shape and atoms relaxed, at 0 K", "program": "dft", "known_error": "In our tests of r²SCAN on three strongly magnetic metals, the net moment's fall with pressure was within 12% of the measured one in two of them, but three times too small in YFe₂, and in 29 crystals whose d ln m/d ln V was 1 or more, another meta-GGA found no magnetic order in half, and typically differed by a factor of two in the rest."}, "notes": ["The values leave out spin–orbit coupling.", "The remaining notes are on the crystal's structure and ground state.", "r²SCAN can give a metal moments that are too large, or that the real one lacks, and can choose the wrong order."], "caution": "The crystal's structure or ground state is in some doubt; see the notes after the results.", "structure": {"cell": {"a": 4.612, "c": 5.677}, "sites": [["Ti", "2g", 0, 0, 0.2577], ["Pd", "1c", "1/3", "2/3", 0], ["Pt", "1f", "2/3", "1/3", 0.5], ["In", "1d", "1/3", "2/3", 0.5], ["In", "1e", "2/3", "1/3", 0]], "relaxed_in": "r²SCAN", "starting_structure": "a calculated one from the Open Quantum Materials Database"}, "values": {"log_moment_slope_with_log_volume": 3.47, "hydrostatic_bulk_modulus_GPa": 136}, "ground_state": {"method": "r²SCAN", "program": "dft", "energy_above_hull_meV_per_atom": 70, "magnetic_order": "antiferromagnetic"}, "notes_on_the_results": {"notes": ["With 2% less and more volume (steps of 0.02 in ln V), and the shape and atoms relaxed, in the same magnetic order, the pressure changes by +2.85 and −2.59 GPa, which is a bulk modulus of 136 GPa. Each 1% of volume changes a by 0.26% and c by 0.48%.", "The integral of the spin density's size, which is 0.28 μB per atom, changes by −7.02% when squeezed and by +6.85% when stretched, so d ln m/d ln V is 3.47.", "The remaining notes are on the crystal's structure and ground state.", "In its magnetic order, a distortion shifts atoms by up to 0.02 Å, which is averaged out in the structure that is given."]}, "run_times": {"this_property": ["r²SCAN relaxation in a fixed cell, 6 runs (12 atoms, 540 k-points, spin-polarised): from 63 s to 2.5 min (both of those: 2 steps) on 16 vCPUs (Intel Xeon), summing to 11 min."]}}